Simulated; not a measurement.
{"formula": "InB3O6", "space_group": "Ibam", "property": "band gap", "method": {"name": "HSE06, without phonons or spin–orbit coupling, but for the values that name the coupling", "program": "dft", "known_error": "In our tests on crystals other than halides to which it gave 4 to 6 eV, HSE06 missed 14 measured band gaps by 0.4 eV on average, nearly always too narrow, and 28 edges of absorption by as much, either way."}, "notes": ["Coordinates of k are in the reciprocal axes of the conventional cell."], "structure": {"cell": {"a": 5.938, "b": 8.257, "c": 7.543}, "sites": [["In", "4a", 0, 0, 0.25], ["B", "4b", 0.5, 0, 0.25], ["B", "8j", 0.1275, 0.3094, 0], ["O", "8j", 0.0741, 0.1517, 0], ["O", "16k", 0.158, 0.396, 0.1551]], "relaxed_in": "r²SCAN", "starting_structure": "a calculated one from the Alexandria database"}, "values": {"band_gap_eV": 4.28, "gap_type": "indirect", "valence_top_at": "zone-boundary point k = (0, 1, 0)", "conduction_bottom_at": "Γ", "least_direct_gap_eV": 4.71, "least_direct_gap_at": "Γ", "band_gap_with_spin_orbit_eV": 4.29}, "ground_state": {"method": "r²SCAN", "program": "dft", "energy_above_hull_meV_per_atom": 91, "band_gap_eV": 3.07, "magnetic_order": "none"}, "notes_on_the_results": {"notes": ["The gap with spin–orbit coupling is HSE06's, plus the 0.01 eV that the coupling adds to the gap in r²SCAN on this structure."]}, "run_times": {"this_property": ["HSE06 single point with band energies (20 atoms, 45 k-points, bands at 2 k-points): 13 s on 16 vCPUs (AMD EPYC).", "r²SCAN+SOC single point with band energies (20 atoms, 45 k-points, with a search for the band edges over many further k-points): 10 s on 16 vCPUs (AMD EPYC).", "Together these used 6.1 vCPU-minutes.", "Of these, the runs added for a study of the band edges with spin–orbit coupling (methods run: r²SCAN+SOC) used 2.7 vCPU-minutes.", "A calculation may also rest on runs that weren't added for it."]}}